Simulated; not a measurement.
{"material": "amorphous Al₅₂Si₃₇Zr₁₁ oxide", "family": "amorphous high-κ oxides", "design": {"base": "Al", "second": "Zr", "second_percent": 11, "third": "Si", "third_percent": 37, "fourth": null, "fourth_percent": 0, "nitrogen": 0}, "nominal_atomic_percent": {"Al": 18.98, "O": 63.5, "Si": 13.5, "Zr": 4.01}, "method": "One cell of this glass, which learned potentials quenched from the melt and DFT then relaxed. One cell's values scatter about the glass's. Springs kept the hot anions from pairing. So fast a quench leaves more disorder than a real glass has, and the composition may really crystallise or unmix. VASP then calculated the cells in r²SCAN+rVV10 at one k-point, without spin. A cell counts as relaxed if no force is over 0.15 eV/Å. A learned potential proposes how the ions follow a strain or a field, and directions in which it slides are pinned. That can leave one cell's modulus a fifth too high. The moduli are Voigt's averages, an upper bound. Neighbours are counted within 1.32 times the cation's usual distance to its three nearest anions, and their means are over the cations. The mean bond length averages each kind of bond's median. The formation energy is from the elements' crystals and molecules, whose runs had their own cutoff and k-meshes, with no correction. The electrons' responses are plain r²SCAN's. The spectrum is of independent electrons on a finer mesh, with the empty bands raised by HSE06's shift. Tauc's line is fitted where α is 30,000 to 200,000 per cm, and no gap is given where it ends well below the cells' lowest transitions. The index is at 633 nm, from ε∞ in a finite field, with that spectrum's dispersion.", "check_against_measurements": {"summary": "Against measurements on dense films and bulk glasses of oxides and oxynitrides, this method's mean error, and its root-mean-square error in a change, were: density 1% low and 5% (45 cases); Young's modulus 18% low and 21% (29 cases); index 1% high and 3% (34 cases); dielectric constant κ 3% low and 37% (76 cases); Tauc gap 13% low and 23% (31 cases, and 1 with no value). Over amorphous materials of all sorts, they were 1% high and 2% for 50 bond lengths, and 1% high and 13% for 53 coordination numbers. No formation energy or thermal conductivity was compared.", "properties": {"density": {"bar": "met", "least_change_taken_as_resolved": "12%"}, "Young's modulus": {"bar": "missed, with an error in a change of 21% (23% among films), against a bar of 11% and 64% for predicting no change", "least_change_taken_as_resolved": "26%"}, "refractive index": {"bar": "missed, with an error in a change of 4.1% among films, against a bar of 3.5% and 19% for predicting no change", "least_change_taken_as_resolved": "7%"}, "dielectric constant κ": {"bar": "missed, with an error in a change of 37% (45% among films), against a bar of 15% and 90% for predicting no change", "least_change_taken_as_resolved": "57%"}, "Tauc gap": {"bar": "missed, with an error in a change of 23%, against a bar of 9% and 39% for predicting no change", "least_change_taken_as_resolved": "26%"}, "mean bond length": {"bar": "missed, with an error in a change of 2.7% among films, against a bar of 2% and 22% for predicting no change", "least_change_taken_as_resolved": "4%"}, "mean coordination number": {"bar": "missed, with an error in a change of 13% (15% among films), against a bar of 10% and 69% for predicting no change", "least_change_taken_as_resolved": "17%"}}}, "atoms_in_the_cell": {"Al": 20, "O": 66, "Si": 14, "Zr": 4}, "density_g_per_cm3": 3.054, "youngs_modulus_gpa": 101.404, "mean_coordination": 4.421, "mean_bond_length_angstrom": 1.782, "formation_energy_ev_per_atom": -3.149, "static_dielectric_constant": 7.953, "refractive_index": 1.651, "tauc_gap_ev": 5.735, "bulk_modulus_gpa": 76.692, "shear_modulus_gpa": 39.622, "electronic_dielectric_constant": 2.682, "hse06_gap_between_levels_at_gamma_ev": 5.708, "failures": [], "structure_from_the_learned_potential": {"cubic_cell_side_angstrom": 10.859, "positions_angstrom": {"Al": [[3.787, 10.171, 5.806], [6.27, 6.971, 2.696], [9.19, 3.698, 0.925], [1.441, 2.927, 0.718], [10.804, 5.595, 10.673], [1.711, 6.294, 4.236], [1.472, 9.656, 4.385], [0.345, 10.095, 9.627], [0.641, 7.807, 1.241], [4.113, 8.58, 8.604], [3.278, 0.213, 8.723], [5.85, 5.256, 0.384], [6.731, 6.28, 5.484], [8.733, 2.874, 4.576], [9.134, 2.852, 7.792], [3.22, 6.773, 1.585], [7.086, 9.325, 5.196], [5.305, 2.225, 4.964], [4.698, 8.2, 4.302], [7.665, 0.839, 6.742]], "O": [[5.943, 3.419, 8.614], [7.145, 0.251, 10.515], [7.71, 0.083, 2.239], [7.298, 0.29, 4.854], [4.116, 5.587, 0.395], [9.023, 6.94, 4.424], [6.732, 6.596, 1.108], [3.129, 9.07, 4.548], [8.918, 9.553, 4.219], [5.333, 9.492, 5.481], [0.925, 1.302, 0.913], [8.398, 4.351, 8.172], [0.966, 9.532, 0.421], [3.434, 9.821, 7.486], [5.77, 8.312, 8.325], [2.968, 7.275, 8.701], [6.869, 2.936, 4.201], [3.546, 4.792, 8.039], [9.399, 1.464, 3.727], [0.544, 8.892, 8.394], [10.305, 7.327, 10.79], [7.573, 9.954, 7.055], [7.374, 7.762, 6.212], [2.99, 4.933, 4.206], [0.361, 8.373, 4.813], [1.88, 7.224, 2.731], [4.141, 1.631, 8.427], [6.702, 5.531, 3.757], [3.483, 8.221, 0.655], [2.193, 6.579, 5.999], [4.04, 9.952, 9.85], [8.841, 2.096, 6.207], [3.118, 10.799, 1.307], [4.428, 2.808, 3.573], [5.534, 9.826, 1.258], [1.602, 0.071, 5.612], [1.042, 10.368, 2.903], [1.58, 0.631, 9.074], [1.941, 2.282, 7.072], [6.168, 4.026, 1.589], [10.677, 2.654, 8.507], [8.303, 7.88, 8.727], [10.192, 8.109, 2.363], [4.983, 6.807, 5.407], [2.044, 3.168, 9.83], [0.263, 5.377, 4.267], [6.579, 5.629, 9.656], [3.841, 1.05, 5.457], [8.994, 5.238, 0.061], [1.927, 2.546, 4.41], [8.861, 4.494, 5.278], [8.56, 3.819, 2.619], [8.713, 2.32, 0.025], [10.277, 6.326, 6.636], [4.548, 3.359, 6.222], [7.938, 8.843, 0.71], [6.294, 5.331, 6.908], [6.088, 1.637, 6.599], [0.778, 5.641, 9.044], [8.129, 1.478, 8.437], [2.486, 3.543, 1.947], [9.713, 0.002, 9.885], [6.532, 8.299, 3.767], [0.08, 4.006, 0.709], [4.518, 7.112, 2.82], [1.622, 6.315, 0.508]], "Si": [[1.338, 2.264, 8.612], [6.973, 4.057, 2.967], [6.867, 4.733, 8.322], [9.871, 5.729, 5.189], [2.963, 3.43, 3.458], [8.483, 1.019, 9.987], [7.239, 8.473, 7.709], [4.062, 9.681, 0.635], [5.108, 2.543, 7.576], [7.098, 10.16, 0.961], [2.238, 1.556, 5.634], [9.874, 8.228, 3.894], [1.483, 10.773, 1.441], [8.435, 0.216, 3.655]], "Zr": [[8.27, 7.164, 10.588], [0.903, 7.145, 7.637], [2.769, 5.46, 9.686], [3.862, 5.347, 6.188]]}}, "structure_relaxed_by_dft": {"cubic_cell_side_angstrom": 10.857, "positions_angstrom": {"Al": [[3.796, 10.171, 5.807], [6.261, 6.958, 2.693], [9.193, 3.701, 0.928], [1.442, 2.934, 0.722], [10.801, 5.604, 10.674], [1.726, 6.28, 4.236], [1.464, 9.655, 4.399], [0.345, 10.097, 9.627], [0.642, 7.814, 1.233], [4.111, 8.575, 8.602], [3.28, 0.213, 8.723], [5.845, 5.252, 0.373], [6.725, 6.28, 5.474], [8.734, 2.868, 4.569], [9.134, 2.849, 7.781], [3.213, 6.77, 1.586], [7.086, 9.319, 5.187], [5.304, 2.225, 4.966], [4.692, 8.2, 4.297], [7.662, 0.837, 6.737]], "O": [[5.96, 3.414, 8.614], [7.139, 0.265, 10.516], [7.701, 0.092, 2.242], [7.298, 0.29, 4.856], [4.111, 5.59, 0.398], [9.02, 6.926, 4.412], [6.726, 6.591, 1.104], [3.122, 9.069, 4.556], [8.896, 9.54, 4.208], [5.335, 9.489, 5.468], [0.923, 1.312, 0.922], [8.41, 4.354, 8.166], [0.967, 9.54, 0.421], [3.443, 9.82, 7.484], [5.77, 8.308, 8.324], [2.966, 7.265, 8.685], [6.869, 2.927, 4.2], [3.585, 4.776, 8.062], [9.41, 1.459, 3.725], [0.56, 8.902, 8.391], [10.302, 7.336, 10.783], [7.575, 9.953, 7.055], [7.371, 7.759, 6.205], [3.001, 4.927, 4.219], [0.342, 8.386, 4.829], [1.879, 7.222, 2.74], [4.135, 1.635, 8.433], [6.693, 5.52, 3.755], [3.474, 8.222, 0.663], [2.191, 6.573, 6.0], [4.035, 9.946, 9.849], [8.836, 2.091, 6.199], [3.115, 10.803, 1.316], [4.432, 2.799, 3.57], [5.528, 9.831, 1.259], [1.588, 0.077, 5.617], [1.043, 10.367, 2.912], [1.582, 0.629, 9.075], [1.949, 2.292, 7.072], [6.171, 4.021, 1.576], [10.676, 2.647, 8.491], [8.31, 7.866, 8.717], [10.197, 8.104, 2.362], [4.978, 6.806, 5.402], [2.038, 3.164, 9.834], [0.274, 5.371, 4.268], [6.579, 5.634, 9.647], [3.84, 1.052, 5.461], [8.987, 5.242, 0.073], [1.926, 2.547, 4.409], [8.856, 4.486, 5.269], [8.561, 3.809, 2.62], [8.72, 2.328, 0.023], [10.267, 6.322, 6.631], [4.555, 3.364, 6.221], [7.927, 8.845, 0.705], [6.297, 5.335, 6.903], [6.082, 1.629, 6.6], [0.779, 5.642, 9.041], [8.133, 1.477, 8.432], [2.482, 3.554, 1.951], [9.713, 0.006, 9.893], [6.535, 8.279, 3.766], [0.083, 4.014, 0.709], [4.512, 7.111, 2.818], [1.619, 6.319, 0.513]], "Si": [[1.339, 2.259, 8.611], [6.968, 4.047, 2.962], [6.875, 4.734, 8.314], [9.869, 5.718, 5.183], [2.969, 3.431, 3.463], [8.482, 1.026, 9.983], [7.243, 8.47, 7.704], [4.057, 9.684, 0.636], [5.109, 2.544, 7.579], [7.091, 10.168, 0.962], [2.235, 1.557, 5.635], [9.866, 8.224, 3.893], [1.478, 10.777, 1.448], [8.434, 0.216, 3.655]], "Zr": [[8.268, 7.164, 10.586], [0.894, 7.15, 7.627], [2.761, 5.452, 9.683], [3.867, 5.352, 6.21]]}}, "run_times": ["melt and quench on the learned potential PET-MAD-S 1.6 (with VASP's single points, to correct its pressure), 6 runs (96 to 104 atoms): 5,818 to 6,575 s each on 4 vCPUs (AMD EPYC).", "r²SCAN+rVV10 relaxation in VASP, 6 runs (96 to 104 atoms): 252 to 437 s each on 16 vCPUs (AMD EPYC, Intel Xeon).", "r²SCAN response to a field in VASP, 4 runs (96 to 104 atoms): 1,052 to 1,850 s each on 16 vCPUs (AMD EPYC).", "r²SCAN+rVV10 force constants in VASP, 4 runs (96 to 104 atoms): 416 to 2,084 s each on 16 vCPUs (AMD EPYC).", "r²SCAN+rVV10 elastic constants in VASP, 6 runs (96 to 104 atoms): 586 to 3,967 s each on 16 vCPUs (AMD EPYC).", "HSE06 levels in VASP, 4 runs (96 to 104 atoms): 127 to 161 s each on 16 vCPUs (AMD EPYC).", "r²SCAN optical spectrum in VASP, 4 runs (96 to 104 atoms): 405 to 668 s each on 16 vCPUs (AMD EPYC)."]}